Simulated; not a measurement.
{"title": "PH₃(g) → PH₂* + H*, at the two atoms of one dimer (bare Ge and bare Ge) on Si₀.₇₅Ge₀.₂₅(001)-2×1, strained to the lattice of Si (−1.0%)", "sort": "dissociative adsorption", "process": "epitaxy on Si₀.₇₅Ge₀.₂₅ from the vapour, or its doping, pretreatment or contamination", "equation": "PH₃(g) → PH₂* + H*", "surface": "Si₀.₇₅Ge₀.₂₅(001)-2×1, strained to the lattice of Si (−1.0%): rows of dimers, eight to a cell. It is clean. The site is the two atoms of one dimer (Ge and Ge), which are bare. In the equation, * marks a group on the surface.", "molecules": ["phosphine"], "series": [{"series": "dissociative adsorption, as the crystal changes (reaction: PH₃(g) → PH₂* + H*; face: (001)-2×1; cover of the other sites: none; strain: that of growth on Si; at the two atoms of one dimer (bare Ge and bare Ge))", "what_changes": "the crystal", "here": "Si₀.₇₅Ge₀.₂₅"}, {"series": "dissociative adsorption, as the site's atoms change (reaction: PH₃(g) → PH₂* + H*; crystal: Si₀.₇₅Ge₀.₂₅; face: (001)-2×1; cover of the other sites: none; site: the two atoms of one dimer; strain: that of growth on Si)", "what_changes": "the site's atoms", "here": "at the two atoms of one dimer (bare Ge and bare Ge)"}, {"series": "dissociative adsorption, as the reaction changes (crystal: Si₀.₇₅Ge₀.₂₅; face: (001)-2×1; cover of the other sites: none; strain: that of growth on Si; at the two atoms of one dimer (bare Ge and bare Ge))", "what_changes": "the reaction", "here": "PH₃(g) → PH₂* + H*"}], "method": {"slab": "The slab has 7 atomic layers, and was built, before its strain, at the weighted mean of the r²SCAN+rVV10 lattice constants of Si and Ge. Its atoms are in one fixed random arrangement, apart from the site's, and other arrangements would give other values. Its lowest two layers are held, as is the underside's ending of H. The top's reconstruction and cover were chosen, and weren't tested against others. For this record DFT relaxed all but the 64 held atoms of the slab's 144 (Ge₂₉Si₈₃H₃₂), in a periodic cell of 15.37 by 15.37 Å at 90° (2.36 nm²) that is 25 Å high.", "dft": "Plane-wave PAW DFT in our DFT code, with a cutoff of 510 eV (around which the plane waves fade out), the single k-point (0.25, 0.25), Gaussian smearing of 0.02 eV and a dipole correction. Each gas is one molecule in a box, at the same cutoff. Structures were converged on r²SCAN+rVV10's own forces, to 0.03 eV/Å unless a doubt says otherwise, by our optimiser, in which a learned potential only chooses the next point. Each energy is then a single point with a search for lower electronic states, magnetic ones included. The values in HSE06-D3(BJ), rev-vdW-DF2 and RPBE are such single points on r²SCAN+rVV10's structures, and not those methods' own minima or saddles. RPBE has no dispersion term, so can put a state that dispersion binds, as it does a large adsorbed molecule, far too high.", "search": "Paths were searched with the potential PET-MAD (PET-MAD-S 1.6, learned from r²SCAN without spin), with D3(BJ) added. From 2 choices of reacting atoms it relaxed 210 poses with the bonds half made, tried to climb from 20 of them to saddles, and drove the bonds from 20 other starts, and found 38 paths, repeats included. Some of those tries were on this slab with its other bare atoms of group IV capped by H, since the potential can let them catch the fragments. A saddle from there was only a first guess on the bare slab. 3 of the lowest paths were then tried in DFT. The record gives one that runs downhill from the gas if there is one, and otherwise the lowest, preferring those without side reactions. Each saddle has a negative curvature in DFT, and was followed down on both sides. A lower path, or another reaction altogether, may exist. Any barrier between the gas and the path's start wasn't searched for in DFT.", "zero_point_terms": "They are harmonic, from the vibrations of 10 atoms at and around the reacting bonds, with all the others held. Each is for r²SCAN+rVV10's own states, and needn't suit a method whose value is between others. ", "warnings": "The optimiser's points go through the program's interface for dynamics, which can warn of a trajectory's energy whenever the search jumps to an unrelated structure. A real change of electronic state at a given structure shows against its single point, and is then listed as a doubt."}, "known_errors": ["This sort of step missed our check against measurements. Against 3 measured activation energies of hydrides' and HCl's sticking on Si(001) and Ge(001), with zero-point terms added and the lowest of our mechanisms for each, r²SCAN+rVV10 was off by 0.33 eV on average (98% of their mean size), and too low in each. On the same structures the error was 0.26 eV (77%) in HSE06-D3(BJ), 0.21 eV (62%) in rev-vdW-DF2, 0.19 eV (57%) in RPBE. An apparent activation energy of sticking is only a rough measure of the saddle's energy from the gas.", "In 94 random steps of this kind, a second search with two to four times the tries found a path more than 0.1 eV lower, or one with no barrier, in 6, where barriers averaged 1.0 eV. Six slower ones hadn't ended, and neither search can find a mechanism that wasn't among its routes.", "On our structures, mostly of non-metals, VASP's single points repeated 133 of r²SCAN+rVV10's barriers to 0.008 eV on average (1% of their mean size), and 159 reaction energies to 0.012 eV (1%). A finer k-mesh moved such values by under 0.01 eV on average (under 1%), and by 0.17 eV at most.", "Energies are electronic ones, extrapolated to no smearing, with no zero-point, thermal or entropy terms and no spin–orbit coupling. They hold for this slab and coverage, and the slab's size wasn't varied for this case."], "doubts": ["Some of these results are doubtful; see the notes after them."], "reacting_bonds": {"site_and_mechanism": "PH₂ goes to a surface Ge atom and H to the other", "bonds_to_form": ["P145–Ge11", "H146–Ge12"], "bonds_to_break": ["P145–H146"]}, "outcome": "One saddle was found on the path.", "values": [{"quantity": "barrier", "definition": "The energy of the saddle less that of the adsorbed complex. The path itself starts 0.18 eV above the latter, and no barrier between those two was calculated.", "eV": {"r²SCAN+rVV10": 1.1, "HSE06-D3(BJ)": 1.24, "rev-vdW-DF2": 1.13, "RPBE": 1.11}, "agreement": "The slab's 3 methods with dispersion span 0.14 eV, or 13% of r²SCAN+rVV10's value.", "zero_point_term_to_add_eV": {"r²SCAN+rVV10": -0.11}}, {"quantity": "saddle's energy from the gas", "definition": "The energy of the saddle less that of the reactants apart. It's negative where the saddle lies below the gas's level.", "eV": {"r²SCAN+rVV10": -0.18, "HSE06-D3(BJ)": -0.17, "rev-vdW-DF2": 0.03, "RPBE": 0.46}, "agreement": "The slab's 3 methods with dispersion lie on both sides of zero, and span 0.21 eV, or 117% of r²SCAN+rVV10's value. RPBE, without dispersion, has the opposite sign to r²SCAN+rVV10.", "zero_point_term_to_add_eV": {"r²SCAN+rVV10": -0.02}}, {"quantity": "reverse barrier", "definition": "The energy of the saddle less that of the path's end.", "eV": {"r²SCAN+rVV10": 1.42, "HSE06-D3(BJ)": 1.5, "rev-vdW-DF2": 1.31, "RPBE": 1.34}, "agreement": "The slab's 3 methods with dispersion span 0.19 eV, or 13% of r²SCAN+rVV10's value.", "zero_point_term_to_add_eV": {"r²SCAN+rVV10": -0.06}}, {"quantity": "adsorption energy", "definition": "The energy of the adsorbed complex less that of the reactants apart. It's negative where the gas binds, before it reacts. Only places near the reacting sites were searched.", "eV": {"r²SCAN+rVV10": -1.28, "HSE06-D3(BJ)": -1.41, "rev-vdW-DF2": -1.1, "RPBE": -0.65}, "agreement": "The slab's 3 methods with dispersion agree on the sign, and span 0.31 eV, or 24% of r²SCAN+rVV10's value. RPBE, without dispersion, has the same sign as r²SCAN+rVV10.", "zero_point_term_to_add_eV": {"r²SCAN+rVV10": 0.09}}, {"quantity": "reaction energy", "definition": "The energy of the path's end less that of the reactants apart. It's negative where the step releases energy. The product is the minimum in which this path ends, and may not be the lowest.", "eV": {"r²SCAN+rVV10": -1.61, "HSE06-D3(BJ)": -1.67, "rev-vdW-DF2": -1.28, "RPBE": -0.88}, "agreement": "The slab's 3 methods with dispersion agree on the sign, and span 0.39 eV, or 24% of r²SCAN+rVV10's value. RPBE, without dispersion, has the same sign as r²SCAN+rVV10.", "zero_point_term_to_add_eV": {"r²SCAN+rVV10": 0.04}}], "rate_constants": {"about": "log₁₀ of rates in s⁻¹ over one saddle at one site, by harmonic transition-state theory. Each takes its method's energies, and r²SCAN+rVV10's quantum vibrations of the atoms that the zero-point terms cover, with those under 50 cm⁻¹ raised to that. The spread is that of the methods with dispersion. It isn't the whole error, since tunnelling, other paths, anharmonic motion and the other atoms' entropy are left out. None is given where a barrier is too low for the theory, or from a molecule that the method binds by under 3kT. They haven't been checked against measurements, and aren't rates of growth or etching.", "tables": [{"of": "From the gas over the saddle. It's for a free site and an ideal gas at 1 Torr, and holds while adsorbed molecules mostly desorb again. None is given where they would mostly fill the site.", "rates": [{"celsius": 400, "log10_per_second": {"r²SCAN+rVV10": 3.4, "HSE06-D3(BJ)": 3.3, "rev-vdW-DF2": 1.8, "RPBE": -1.4}, "spread_in_decades": 1.6}, {"celsius": 600, "log10_per_second": {"r²SCAN+rVV10": 3.2, "HSE06-D3(BJ)": 3.1, "rev-vdW-DF2": 2.0, "RPBE": -0.5}, "spread_in_decades": 1.2}, {"celsius": 800, "log10_per_second": {"r²SCAN+rVV10": 3.1, "HSE06-D3(BJ)": 3.1, "rev-vdW-DF2": 2.1, "RPBE": 0.1}, "spread_in_decades": 1.0}, {"celsius": 1000, "log10_per_second": {"r²SCAN+rVV10": 3.1, "HSE06-D3(BJ)": 3.0, "rev-vdW-DF2": 2.3, "RPBE": 0.6}, "spread_in_decades": 0.8}]}, {"of": "From the adsorbed complex over the saddle. The molecule can desorb instead, so this doesn't rank gases by how readily they react. ", "rates": [{"celsius": 400, "log10_per_second": {"r²SCAN+rVV10": 4.8, "HSE06-D3(BJ)": 3.8, "rev-vdW-DF2": 4.6, "RPBE": 4.8}, "spread_in_decades": 1.0}, {"celsius": 600, "log10_per_second": {"r²SCAN+rVV10": 6.6, "HSE06-D3(BJ)": 5.8, "rev-vdW-DF2": 6.4, "RPBE": 6.5}, "spread_in_decades": 0.8}, {"celsius": 800, "log10_per_second": {"r²SCAN+rVV10": 7.7, "HSE06-D3(BJ)": 7.0, "rev-vdW-DF2": 7.6, "RPBE": 7.6}, "spread_in_decades": 0.7}, {"celsius": 1000, "log10_per_second": {"r²SCAN+rVV10": 8.5, "HSE06-D3(BJ)": 7.9, "rev-vdW-DF2": 8.3, "RPBE": 8.4}, "spread_in_decades": 0.6}]}, {"of": "Backwards from the path's end over the saddle.", "rates": [{"celsius": 400, "log10_per_second": {"r²SCAN+rVV10": 2.4, "HSE06-D3(BJ)": 1.9, "rev-vdW-DF2": 3.3, "RPBE": 3.1}, "spread_in_decades": 1.4}, {"celsius": 600, "log10_per_second": {"r²SCAN+rVV10": 4.8, "HSE06-D3(BJ)": 4.4, "rev-vdW-DF2": 5.5, "RPBE": 5.3}, "spread_in_decades": 1.1}, {"celsius": 800, "log10_per_second": {"r²SCAN+rVV10": 6.3, "HSE06-D3(BJ)": 6.0, "rev-vdW-DF2": 6.8, "RPBE": 6.7}, "spread_in_decades": 0.8}, {"celsius": 1000, "log10_per_second": {"r²SCAN+rVV10": 7.3, "HSE06-D3(BJ)": 7.0, "rev-vdW-DF2": 7.8, "RPBE": 7.7}, "spread_in_decades": 0.8}]}]}, "notes": ["HSE06-D3(BJ)'s values are less sure, since the program warned of the surface before the step, the saddle, the path's end and the adsorbed complex (dispersion reference change)."], "states": {"about": "All of these are r²SCAN+rVV10's, unless a key names another method. An atom's number is its place in the cell, and a bonded neighbour is any atom within about 1.3 times the sum of the covalent radii, which at a saddle can be a mere contact. Energies count from the surface before the step, with any arriving gas far away. An imaginary wavenumber is from DFT's curvature along a direction that the optimiser's model gave, so its size is a lower limit. Stiff vibrations are the harmonic ones above 1300 cm⁻¹, of the atoms around the reacting bonds alone. Bader's charges are left out where their basins were doubtful, and on a slab with covalent bonds between like atoms, where their signs can mislead. Löwdin's are on another scale, and are too positive by the electrons that their orbitals miss, as their mean shows. A slab's gap and edges are those of the whole thin slab at its k-points, surface states and underside included, so they aren't the material's own. Those points omit Γ, so they can overstate even the slab's gap, and serve only to compare states. Where a molecule has no bound empty level, its LUMO is a state of its box. The dipole is the whole cell's, and is positive where its positive end is on top.", "in_order": [{"state": "the surface before the step", "is": "a minimum", "bonded_neighbours_Å": {"Ge11": "Si27 2.37, Ge23 2.41, Ge12 2.50", "Ge12": "Si28 2.46, Si24 2.47, Ge11 2.50"}, "loewdin_charges_e": {"Ge11": 0.2, "Ge12": -0.13, "mean of all atoms": 0.04}, "gap_eV": {"r²SCAN+rVV10": 0.71, "HSE06-D3(BJ)": 1.09}, "band_edges_from_the_vacuum_eV": {"r²SCAN+rVV10": {"highest_filled": -5.32, "lowest_empty": -4.61}, "HSE06-D3(BJ)": {"highest_filled": -5.47, "lowest_empty": -4.38}}, "dipole_e_Å": -0.24}, {"state": "the arriving gas", "is": "a molecule of PH₃", "lengths_Å": {"P145–H146": 1.42}, "stiff_vibrations_per_cm": [2395, 2403, 2405], "bonded_neighbours_Å": {"P145": "H146 1.42, H147 1.42, H148 1.42", "H146": "P145 1.42"}, "loewdin_charges_e": {"P145": 0.06, "H146": 0.04, "mean of all atoms": 0.05}, "homo_lumo_gap_eV": {"r²SCAN+rVV10": 6.77, "HSE06-D3(BJ)": 6.92}}, {"state": "the adsorbed complex", "is": "a minimum off the path, the lowest that was found with the gas whole, which may lie at another site", "energy_eV": -1.28, "lengths_Å": {"P145–H146": 1.41, "P145–Si6": 2.29, "P145–Si22": 3.63}, "stiff_vibrations_per_cm": [2379, 2456, 2470], "bonded_neighbours_Å": {"Si6": "P145 2.29, Si22 2.35, Si18 2.35, Si5 2.42", "Si22": "Si37 2.33, Si6 2.35, Si10 2.38, Ge38 2.40", "P145": "H148 1.41, H146 1.41, H147 1.41, Si6 2.29", "H146": "P145 1.41"}, "loewdin_charges_e": {"Si6": 0.1, "Si22": 0.07, "P145": 0.47, "H146": 0.08, "mean of all atoms": 0.04}, "gap_eV": {"r²SCAN+rVV10": 0.75, "HSE06-D3(BJ)": 1.13}, "dipole_e_Å": 0.25, "other_bonds_since_the_reactants": "Si6–P145 formed"}, {"state": "the path's start", "is": "a minimum", "energy_eV": -1.1, "lengths_Å": {"P145–Ge11": 2.38, "H146–Ge12": 4.39, "P145–H146": 1.41}}, {"state": "the saddle", "is": "a saddle", "energy_eV": -0.18, "lengths_Å": {"P145–Ge11": 2.35, "H146–Ge12": 1.94, "P145–H146": 1.64}, "angles_deg": {"H146–P145–Ge11": 85, "P145–H146–Ge12": 120}, "imaginary_wavenumber_per_cm": 904, "stiff_vibrations_per_cm": [2306, 2436], "bonded_neighbours_Å": {"Ge11": "P145 2.35, Si27 2.37, Ge23 2.42, Ge12 2.52", "Ge12": "H146 1.94, Si28 2.41, Si24 2.42, Ge11 2.52", "P145": "H148 1.41, H147 1.43, H146 1.64, Ge11 2.35", "H146": "P145 1.64, Ge12 1.94"}, "loewdin_charges_e": {"Ge11": 0.02, "Ge12": -0.14, "P145": 0.24, "H146": 0.06, "mean of all atoms": 0.04}, "gap_eV": {"r²SCAN+rVV10": 0.74, "HSE06-D3(BJ)": 1.12}, "dipole_e_Å": 0.08}, {"state": "the path's end", "is": "a minimum", "energy_eV": -1.61, "lengths_Å": {"P145–Ge11": 2.33, "H146–Ge12": 1.53, "P145–H146": 4.01}, "stiff_vibrations_per_cm": [2069, 2339, 2358], "bonded_neighbours_Å": {"Ge11": "P145 2.33, Si27 2.39, Ge23 2.44, Ge12 2.49", "Ge12": "H146 1.53, Si28 2.40, Si24 2.40, Ge11 2.49", "P145": "H148 1.42, H147 1.43, Ge11 2.33", "H146": "Ge12 1.53"}, "loewdin_charges_e": {"Ge11": 0.08, "Ge12": 0.07, "P145": 0.01, "H146": -0.01, "mean of all atoms": 0.04}, "gap_eV": {"r²SCAN+rVV10": 0.74, "HSE06-D3(BJ)": 1.12}, "dipole_e_Å": -0.25}]}, "structures": {"about": "Positions in Å of the reacting groups and the atoms that hold them, with the vacuum along +z. The slab is periodic in its plane, so two bonded atoms may be printed a cell apart. The minima and saddles are r²SCAN+rVV10's.", "the path's start": "Ge11 8.55 7.75 15.00; Ge12 11.04 7.69 15.61; Ge23 7.80 5.66 13.98; Si24 11.43 5.86 13.98; Si27 7.85 9.75 13.91; Si28 11.43 9.49 13.96; P145 7.32 7.85 17.04; H146 7.42 6.73 17.89; H147 5.92 7.98 16.89; H148 7.61 8.90 17.93", "the saddle": "Ge11 8.41 7.73 15.03; Ge12 10.91 7.68 15.36; Ge23 7.79 5.63 13.99; Si24 11.44 5.80 13.95; Si27 7.83 9.77 13.95; Si28 11.46 9.56 13.94; P145 8.54 7.72 17.37; H146 10.15 7.45 17.13; H147 7.45 7.34 18.20; H148 8.62 9.09 17.69", "the path's end": "Ge11 8.31 7.75 15.21; Ge12 10.79 7.69 15.22; Ge23 7.81 5.69 14.00; Si24 11.43 5.76 13.93; Si27 7.84 9.72 13.94; Si28 11.44 9.59 13.91; P145 7.49 7.65 17.39; H146 11.43 7.70 16.61; H147 6.14 7.69 16.95; H148 7.55 9.06 17.57"}, "notes_on_the_results": {"doubts": ["In the adsorbed complex the molecule is bonded to Si6, outside the named site. So a value that counts from or to that complex isn't this site's own."]}, "run_times": ["relaxations with the learned potential PET-MAD and D3(BJ) (144 atoms): 39 s on 8 vCPUs (AMD EPYC).", "r²SCAN+rVV10 relaxation in our DFT code, with the learned potential PET-MAD choosing the steps, 6 runs (144 to 148 atoms): 60 to 170 s each on 16 vCPUs (AMD EPYC).", "r²SCAN+rVV10 single point in our DFT code, with a search for lower electronic states, 9 runs (144 to 148 atoms): 194 to 341 s each on 16 vCPUs (AMD EPYC).", "search for the step's paths with the learned potential PET-MAD and D3(BJ), 2 runs (148 to 162 atoms): 1,214 to 4,864 s each on 16 vCPUs (AMD EPYC).", "r²SCAN+rVV10 relaxation of a molecule in our DFT code, with the learned potential PET-MAD choosing the steps, 2 runs (4 atoms): 12 to 22 s each on 8 vCPUs (AMD EPYC).", "r²SCAN+rVV10 single point of a molecule in our DFT code, with a search for lower electronic states (4 atoms): 16 s on 8 vCPUs (AMD EPYC).", "r²SCAN+rVV10 search for saddles and their ends in our DFT code, with the learned potential PET-MAD choosing the steps (148 atoms): 997 s on 16 vCPUs (AMD EPYC).", "rev-vdW-DF2 single point of a molecule in our DFT code, with a search for lower electronic states (4 atoms): 9 s on 8 vCPUs (AMD EPYC).", "RPBE single point of a molecule in our DFT code, with a search for lower electronic states (4 atoms): 6 s on 8 vCPUs (AMD EPYC).", "HSE06-D3(BJ) single point of a molecule in our DFT code, with a search for lower electronic states (4 atoms): 10 s on 8 vCPUs (AMD EPYC).", "rev-vdW-DF2 single point in our DFT code, with a search for lower electronic states (144 atoms): 107 s on 16 vCPUs (AMD EPYC).", "RPBE single point in our DFT code, with a search for lower electronic states (144 atoms): 88 s on 16 vCPUs (AMD EPYC).", "HSE06-D3(BJ) single point in our DFT code, with a search for lower electronic states (144 atoms): 26 s on one H200.", "rev-vdW-DF2 single points on 3 structures in our DFT code, with a search for lower electronic states (148 atoms): 400 s on 16 vCPUs (AMD EPYC).", "RPBE single points on 3 structures in our DFT code, with a search for lower electronic states (148 atoms): 398 s on 16 vCPUs (AMD EPYC).", "HSE06-D3(BJ) single points on 3 structures in our DFT code, with a search for lower electronic states (148 atoms): 76 s on one H200.", "r²SCAN+rVV10 force constants by finite differences in our DFT code, 4 runs (144 to 148 atoms): 684 to 1,182 s each on 16 vCPUs (AMD EPYC).", "r²SCAN+rVV10 force constants by finite differences in our DFT code (4 atoms): 36 s on 8 vCPUs (AMD EPYC)."]}